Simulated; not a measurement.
{"material": "amorphous SiO₂/largely crystalline HfO₂ with an oxide layer of 75% Eu and 25% Pr", "family": "dipole layers between amorphous silica and largely crystalline hafnia", "design": {"dopant": "Eu", "codopant": "Pr", "share": 25}, "added_cations_1e14_per_cm2": {"Eu": 5.44, "Pr": 1.81}, "method": "Learned potentials made this structure. NEP89 quenched the two films, and PET-MAD relaxed them, and then, with every mass set to 25 u, melted the middle of the stack at 5000 K, held it at 3200 K for 4.5 ps, cooled it to 1400 K in 9 ps and then to 100 K, and relaxed it. r²SCAN in VASP at 420 eV (PAW, Γ point, dipole correction) then relaxed it for up to 12 steps, towards 0.12 eV/Å. Atoms tagged 0 stayed where the potentials put them, and those tagged 2 moved as one body. A threshold shift is the vacuum step of a blank, which is the same stack with a layer of HfO₂, less this stack's. The learned potential is poor for open 4f shells, so it melted Y in place of Eu, and only the DFT relaxation tells the two apart. There Eu is trivalent, with its 4f electrons held in the core, so their levels are left out of the gap. The learned potential is poor for open 4f shells, so it melted La in place of Pr, and only the DFT relaxation tells the two apart. There Pr is trivalent, with its 4f electrons held in the core, so their levels are left out of the gap. Our DFT code has no PAW file of Eu, Gd or Yb with 4f in the core, so VASP calculated these cells. The undoped ones are our DFT code's.", "check_against_measurements": "This method missed its check: for six elements, differences between mean shifts were 0.32 V off, where 0.25 was allowed and predicting no change gives 0.44. That supports a large change's direction, and not its size. The other quantities are unchecked. No measured shift was compared for Eu. No measured shift was compared for Pr.", "limits": "There is no silicon channel, gate metal or fixed charge, and the layer was put at the interface by hand. The potentials have no explicit long-range electrostatics. PET-MAD's energies favour large dipoles more than r²SCAN's do, so it probably exaggerates differences between layers. The slab's free faces can set its gap. The melt's height is fixed by an assumed volume for each oxide, which the added thickness mostly repeats.", "note": "This is one small glass. Its step scatters from glass to glass by 0.6 to 1.2 V, depending on the layer, so only the mean of many is a prediction. A state's shares are of its weight inside VASP's PAW spheres, and another division would give other shares.", "caution": "Some of these results are doubtful; see the notes after them.", "zero_of_the_shifts": "The blank only adds HfO₂ to HfO₂, which should shift nothing, yet its vacuum step lies 0.26 ± 0.05 V from that of the stack with no layer, for an unknown cause. So the zero of these shifts is unsure by about that much, and those from the blank were mostly more negative than the measured ones.", "threshold_shift_of_all_cells_V": {"mean": -0.383, "standard_error": 0.066, "cells": 128, "mean_from_the_stack_with_no_layer": -0.118}, "r2SCAN": {"vacuum_step_hafnia_less_silica_eV": -1.46, "slab_gap_eV": 3.983, "highest_filled_state_shares": {"O": 0.86, "Si": 0.0, "Hf": 0.01, "Eu": 0.12, "Pr": 0.0}, "lowest_empty_state_shares": {"O": 0.15, "Si": 0.0, "Hf": 0.85, "Eu": 0.0, "Pr": 0.0}, "threshold_shift_V": 0.109, "largest_force_left_eV_per_angstrom": 0.142, "dopants": {"Eu": {"effective_coordination_number": 5.23, "oxygen_bond_angstrom": 2.288, "share_of_its_oxygens_on_Si": 0.38, "share_of_its_oxygens_on_Hf": 0.58}, "Pr": {"effective_coordination_number": 6.32, "oxygen_bond_angstrom": 2.481, "share_of_its_oxygens_on_Si": 0.5, "share_of_its_oxygens_on_Hf": 0.42}}, "Si_O_Si_bridges": 41, "oxygens_on_one_Si": 13, "O_O_bonds": 0}, "structure_from_the_learned_potentials": {"cell_angstrom": [10.5, 10.5, 29.0], "elements": "O O O O Si O O Si O Si O Si O O O O O Si Si O O Si Si Si O Si O O O Si O O O Si Si O O O Si O Si O O Si O Si O O Si O O O O O Si O O O O O O Si O Si Si O O O Si O O Si O O Hf O O O O O Hf O Hf Hf O O O Hf Hf O Hf Hf O O Hf Hf O O O O O O O O O Hf O O Hf Hf O O O O O O O Hf O O O Hf Hf Hf O Hf Hf O O O Hf O O O Hf O O O Hf O Hf O Hf O O O O O O Eu O O Eu Eu O O O Pr Pr Eu O Eu Eu O", "tags": "11101010110011101010101001111111010100000111000000000001100111001111000111221212221211212222211111112212122121221211212111211122221221122111212211111111111111111111", "positions_angstrom": [[2.778, 5.692, 11.671], [7.961, 8.51, 9.584], [9.838, 2.646, 12.178], [5.884, 2.443, 5.557], [0.649, 2.732, 11.309], [0.564, 1.267, 5.472], [6.994, 1.992, 12.399], [8.22, 1.629, 8.357], [8.565, 6.134, 9.711], [3.72, 7.146, 15.109], [4.979, 0.571, 7.323], [3.121, 4.092, 7.74], [3.812, 8.743, 15.365], [0.693, 9.036, 9.897], [9.55, 5.594, 12.23], [8.508, 2.124, 5.318], [7.1, 10.126, 11.382], [9.2, 8.319, 5.935], [1.625, 8.03, 9.059], [8.0, 7.351, 5.328], [5.722, 1.133, 9.968], [5.835, 0.018, 8.576], [8.164, 8.952, 11.116], [1.862, 1.843, 8.835], [3.276, 1.653, 5.688], [4.531, 7.7, 9.179], [8.239, 1.814, 9.971], [3.191, 4.835, 9.173], [0.974, 4.226, 10.723], [2.082, 5.329, 10.259], [1.927, 2.37, 12.297], [1.256, 6.495, 9.482], [7.012, 6.582, 7.606], [8.319, 6.062, 11.337], [3.934, 6.487, 6.227], [3.104, 8.332, 9.635], [9.583, 1.3, 7.554], [5.411, 6.386, 5.533], [4.66, 1.943, 6.507], [0.157, 7.94, 5.285], [6.974, 6.236, 6.004], [0.843, 7.838, 12.341], [3.241, 1.686, 9.638], [7.174, 1.213, 11.054], [1.915, 0.639, 7.743], [9.534, 1.0, 5.951], [1.792, 3.168, 7.872], [2.84, 7.321, 5.368], [8.152, 7.243, 8.566], [7.395, 0.229, 8.169], [2.162, 9.77, 5.482], [4.149, 7.168, 7.669], [7.429, 4.682, 5.686], [3.195, 5.057, 6.452], [1.643, 8.293, 5.865], [4.74, 3.373, 11.118], [5.196, 6.744, 10.245], [9.048, 9.944, 5.683], [7.467, 2.858, 7.599], [7.166, 5.084, 11.839], [4.922, 6.66, 14.091], [2.55, 0.923, 12.711], [4.41, 3.12, 7.596], [1.981, 0.748, 6.097], [4.372, 1.922, 10.73], [0.693, 1.807, 9.945], [5.441, 9.058, 8.956], [1.585, 10.319, 12.082], [7.337, 3.072, 5.991], [9.196, 7.953, 7.537], [1.437, 8.235, 7.462], [0.594, 9.159, 11.528], [5.665, 8.193, 18.127], [0.449, 8.785, 20.077], [2.193, 0.62, 23.287], [0.44, 7.018, 23.711], [0.433, 0.792, 19.425], [2.196, 9.866, 21.703], [7.602, 8.643, 20.018], [5.694, 9.874, 21.699], [9.192, 0.621, 23.285], [5.693, 7.347, 21.9], [9.206, 9.876, 19.592], [5.693, 0.624, 23.283], [7.221, 5.921, 19.485], [7.318, 2.573, 15.682], [5.693, 2.097, 21.893], [7.466, 2.116, 17.609], [7.444, 8.46, 22.183], [7.444, 4.578, 23.656], [5.693, 5.873, 23.288], [0.445, 3.206, 22.185], [3.944, 4.577, 23.659], [0.422, 3.791, 19.957], [7.568, 7.318, 18.082], [3.934, 2.211, 17.907], [2.146, 1.114, 17.183], [2.418, 8.983, 17.75], [4.105, 6.373, 16.532], [8.905, 8.914, 17.789], [0.443, 4.576, 23.656], [9.194, 7.342, 21.89], [2.116, 3.42, 18.018], [7.446, 7.02, 23.71], [7.782, 0.728, 19.142], [7.444, 3.21, 22.182], [2.193, 7.339, 21.897], [7.006, 6.42, 16.343], [3.942, 8.458, 22.187], [9.034, 4.667, 19.532], [7.444, 9.828, 23.658], [0.442, 9.826, 23.653], [5.9, 3.642, 17.912], [2.193, 2.089, 21.895], [9.513, 1.054, 16.934], [3.736, 8.625, 20.023], [3.941, 7.019, 23.715], [5.72, 4.598, 19.661], [9.194, 2.092, 21.895], [9.178, 3.317, 18.044], [1.88, 6.25, 18.317], [2.296, 4.732, 19.509], [3.943, 3.21, 22.185], [3.708, 7.428, 18.269], [9.376, 6.123, 18.188], [0.421, 2.152, 18.023], [2.193, 5.87, 23.288], [5.693, 4.625, 21.701], [3.943, 1.769, 23.711], [3.945, 9.828, 23.66], [2.378, 10.078, 15.882], [7.442, 1.771, 23.708], [9.191, 9.87, 21.7], [7.524, 9.703, 14.973], [2.149, 9.952, 19.553], [9.194, 4.619, 21.699], [0.443, 1.767, 23.714], [9.286, 7.702, 15.429], [9.25, 9.712, 15.95], [0.619, 9.703, 15.3], [9.193, 5.872, 23.282], [4.15, 5.88, 19.492], [0.444, 8.456, 22.182], [2.196, 4.618, 21.704], [2.927, 0.748, 14.268], [3.969, 3.376, 19.911], [5.774, 3.972, 13.909], [7.441, 3.427, 20.083], [2.174, 6.681, 14.87], [7.29, 7.65, 14.515], [4.253, 2.827, 16.016], [3.703, 0.718, 19.355], [5.727, 10.07, 19.365], [5.505, 4.705, 15.881], [4.072, 0.96, 12.031], [10.326, 4.942, 14.843], [9.526, 9.625, 11.647], [5.496, 1.707, 14.373], [8.46, 3.749, 13.564], [0.258, 6.31, 16.386], [7.863, 7.592, 12.003], [5.007, 5.313, 12.009], [1.01, 5.913, 13.111], [5.657, 1.037, 17.605]]}, "structure_after_r2SCAN": {"cell_angstrom": [10.5, 10.5, 29.0], "elements": "O O O O Si O O Si O Si O Si O O O O O Si Si O O Si Si Si O Si O O O Si O O O Si Si O O O Si O Si O O Si O Si O O Si O O O O O Si O O O O O O Si O Si Si O O O Si O O Si O O Hf O O O O O Hf O Hf Hf O O O Hf Hf O Hf Hf O O Hf Hf O O O O O O O O O Hf O O Hf Hf O O O O O O O Hf O O O Hf Hf Hf O Hf Hf O O O Hf O O O Hf O O O Hf O Hf O Hf O O O O O O Eu O O Eu Eu O O O Pr Pr Eu O Eu Eu O", "tags": "11101010110011101010101001111111010100000111000000000001100111001111000111221212221211212222211111112212122121221211212111211122221221122111212211111111111111111111", "positions_angstrom": [[2.706, 5.719, 11.579], [7.942, 8.532, 9.546], [9.815, 2.672, 12.185], [5.884, 2.443, 5.557], [0.59, 2.774, 11.268], [0.564, 1.267, 5.472], [6.95, 1.991, 12.393], [8.22, 1.629, 8.357], [8.601, 6.149, 9.685], [3.537, 7.325, 14.953], [4.979, 0.571, 7.323], [3.121, 4.092, 7.74], [3.662, 8.926, 15.167], [0.704, 9.113, 9.858], [9.491, 5.609, 12.202], [8.508, 2.124, 5.318], [7.074, 10.119, 11.381], [9.2, 8.319, 5.935], [1.603, 8.056, 9.05], [8.0, 7.351, 5.328], [5.727, 1.11, 9.956], [5.835, 0.018, 8.576], [8.164, 8.981, 11.064], [1.862, 1.843, 8.835], [3.276, 1.653, 5.688], [4.526, 7.714, 9.159], [8.23, 1.803, 9.976], [3.145, 4.876, 9.146], [0.879, 4.259, 10.643], [1.991, 5.356, 10.184], [1.918, 2.456, 12.21], [1.168, 6.53, 9.434], [7.012, 6.582, 7.606], [8.292, 6.084, 11.287], [3.934, 6.487, 6.227], [3.088, 8.288, 9.652], [9.583, 1.3, 7.554], [5.411, 6.386, 5.533], [4.66, 1.943, 6.507], [0.157, 7.94, 5.285], [6.974, 6.236, 6.004], [0.816, 7.875, 12.256], [3.234, 1.634, 9.623], [7.163, 1.209, 11.055], [1.915, 0.639, 7.743], [9.534, 1.0, 5.951], [1.792, 3.168, 7.872], [2.84, 7.321, 5.368], [8.152, 7.243, 8.566], [7.395, 0.229, 8.169], [2.162, 9.77, 5.482], [4.149, 7.168, 7.669], [7.429, 4.682, 5.686], [3.195, 5.057, 6.452], [1.643, 8.293, 5.865], [4.774, 3.389, 10.932], [5.269, 6.781, 10.185], [9.048, 9.944, 5.683], [7.467, 2.858, 7.599], [7.144, 5.09, 11.739], [4.7, 6.763, 13.931], [2.536, 1.016, 12.64], [4.41, 3.12, 7.596], [1.981, 0.748, 6.097], [4.389, 1.922, 10.666], [0.675, 1.823, 9.929], [5.412, 9.072, 8.943], [1.58, 10.381, 12.051], [7.337, 3.072, 5.991], [9.196, 7.953, 7.537], [1.437, 8.235, 7.462], [0.586, 9.221, 11.486], [5.436, 8.344, 17.872], [0.23, 8.995, 19.771], [1.968, 0.829, 22.97], [0.216, 7.227, 23.394], [0.216, 1.008, 19.169], [1.971, 10.075, 21.386], [7.42, 8.831, 19.718], [5.469, 10.083, 21.382], [8.967, 0.83, 22.968], [5.468, 7.556, 21.583], [9.021, 10.088, 19.281], [5.468, 0.832, 22.966], [6.979, 6.092, 19.195], [7.189, 2.794, 15.554], [5.468, 2.306, 21.576], [7.234, 2.371, 17.483], [7.219, 8.669, 21.866], [7.219, 4.787, 23.339], [5.468, 6.082, 22.971], [0.22, 3.415, 21.868], [3.719, 4.786, 23.342], [0.204, 3.972, 19.66], [7.354, 7.536, 17.867], [3.707, 2.423, 17.628], [1.911, 1.275, 16.965], [2.163, 9.142, 17.5], [3.926, 6.549, 16.364], [8.686, 9.129, 17.491], [0.218, 4.785, 23.339], [8.969, 7.551, 21.573], [1.918, 3.622, 17.734], [7.221, 7.229, 23.393], [7.574, 0.931, 18.897], [7.219, 3.419, 21.865], [1.968, 7.548, 21.58], [6.855, 6.664, 16.119], [3.717, 8.667, 21.87], [8.809, 4.873, 19.253], [7.219, 10.037, 23.341], [0.217, 10.035, 23.336], [5.639, 3.8, 17.685], [1.968, 2.298, 21.578], [9.341, 1.237, 16.74], [3.498, 8.839, 19.741], [3.716, 7.228, 23.398], [5.474, 4.813, 19.381], [8.969, 2.301, 21.578], [8.973, 3.542, 17.78], [1.659, 6.453, 18.093], [2.075, 4.914, 19.228], [3.718, 3.418, 21.868], [3.47, 7.612, 18.046], [9.155, 6.383, 18.019], [0.215, 2.372, 17.759], [1.968, 6.078, 22.971], [5.468, 4.834, 21.384], [3.718, 1.978, 23.394], [3.72, 10.036, 23.343], [2.166, 10.233, 15.692], [7.217, 1.98, 23.391], [8.966, 10.079, 21.383], [7.255, 10.064, 14.773], [1.918, 10.185, 19.258], [8.969, 4.828, 21.382], [0.218, 1.976, 23.397], [9.033, 8.019, 15.109], [9.03, 9.976, 15.676], [0.415, 9.977, 15.042], [8.968, 6.081, 22.965], [3.911, 6.069, 19.246], [0.219, 8.664, 21.865], [1.97, 4.827, 21.386], [2.902, 0.9, 14.2], [3.741, 3.577, 19.639], [5.708, 4.025, 13.711], [7.21, 3.608, 19.758], [1.974, 6.91, 14.785], [6.997, 7.938, 14.267], [4.024, 3.008, 15.768], [3.475, 0.927, 19.06], [5.5, 10.258, 19.056], [5.354, 4.878, 15.632], [4.076, 1.018, 12.005], [10.142, 5.046, 14.822], [9.512, 9.681, 11.598], [5.442, 1.73, 14.349], [8.33, 3.83, 13.472], [0.033, 6.622, 16.207], [7.84, 7.616, 11.933], [4.942, 5.324, 11.889], [0.965, 5.893, 13.04], [5.451, 1.247, 17.274]]}, "notes_on_the_results": {"known_limit": "Where our DFT code holds a lanthanide's 4f shell in the core, it uses pslibrary's PAW files with an added f projector. That projector was set by agreement with VASP, so a repeat in VASP isn't wholly independent. "}, "run_times": ["melt and quench of 2 cells with the learned potential PET-MAD, 64 runs (164 atoms): 2,054 to 5,279 s each on 4 vCPUs (AMD EPYC, Intel Xeon).", "r²SCAN relaxation in VASP, 128 runs (164 atoms): 1,186 to 5,922 s each on 16 vCPUs (AMD EPYC, Intel Xeon).", "HSE06 single point in VASP, 4 runs (164 atoms): 1,214 to 2,394 s each on 16 vCPUs (AMD EPYC)."]}